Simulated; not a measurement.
{"formula": "YCuOSe", "space_group": "P4/nmm", "property": "Seebeck coefficient against doping and temperature", "of": {"carriers": "electrons"}, "method": {"name": "Boltzmann equation at a constant relaxation time, on r²SCAN's bands with spin–orbit coupling", "program": "The DFT code and BoltzTraP2 26.3.1", "known_error": "In our only tests with gaps over 1 eV in r²SCAN, on three oxides and TiCoSb, whose gaps reach 2.2 eV, it fell short of all 14 measured coefficients, typically by a third. Our checks add no k-points between the lines that a note describes, so a value can occasionally be off by several times what they show, above all where many bands cross near an edge, as in a supercell."}, "notes": ["Each mass is that of one parabolic band with as many electrons and the same conductivity or Seebeck coefficient.", "The values without an axis are for grains of all orientations side by side.", "While one sign of carrier conducts, the coefficient depends on how the relaxation time changes with energy, and not on its length. The second set of values has scattering in proportion to the density of states, which in doped crystals missed measurements by more, nearly always falling short, and sometimes had the wrong sign.", "Doping only moves the Fermi level in the static crystal's bands, which is crude at 10²¹ per cm³. Phonon drag and polarons are left out, and whether the crystal can be so doped or so heated isn't calculated.", "The remaining notes are on the crystal's structure and ground state.", "r²SCAN puts Cu's and Ag's filled d levels too high, so such a compound's gap is typically 0.6 to 1.1 eV too narrow, and can close."], "caution": "Some of these results are doubtful; see the notes after them.", "structure": {"origin_choice": 2, "cell": {"a": 3.872, "c": 8.737}, "sites": [["Y", "2c", 0.25, 0.25, 0.3723], ["Cu", "2a", 0.75, 0.25, 0], ["O", "2b", 0.75, 0.25, 0.5], ["Se", "2c", 0.25, 0.25, 0.8185]], "relaxed_in": "r²SCAN", "starting_structure": "a calculated one from the Materials Cloud three-dimensional crystals database, as copied in the data set Massive Atomic Diversity"}, "values": {"net_doping_per_cm3": [1e+18, 1e+19, 1e+20, 1e+21], "seebeck_coefficient_microvolt_per_K": {"300 K": [-336, -155, -45, null], "600 K": [-431, -239, -93, null], "900 K": [-502, -308, -153, -124]}, "seebeck_coefficient_with_scattering_by_density_of_states_microvolt_per_K": {"300 K": [-286, -110, -14, null], "600 K": [-371, -181, -34, null], "900 K": [-426, -231, -63, 47]}, "seebeck_coefficient_by_axis_microvolt_per_K": {"a": {"300 K": [-337, -156, -48, null], "600 K": [-433, -242, -97, null], "900 K": [-505, -311, -154, -112]}, "c": {"300 K": [-333, -151, -37, null], "600 K": [-422, -229, -77, null], "900 K": [-490, -297, -146, -173]}}, "conductivity_over_relaxation_time_1e18_per_ohm_m_s": {"300 K": [0.093, 0.9, 7.1, null], "600 K": [0.084, 0.82, 6.7, null], "900 K": [0.072, 0.71, 5.9, 30]}, "conductivity_over_relaxation_time_by_axis_1e18_per_ohm_m_s": {"a": {"300 K": [0.11, 1.0, 8.6, null], "600 K": [0.099, 0.97, 8.1, null], "900 K": [0.086, 0.84, 7.1, 36]}, "c": {"300 K": [0.064, 0.61, 4.3, null], "600 K": [0.055, 0.53, 3.8, null], "900 K": [0.045, 0.43, 3.3, 19]}}, "undoped_seebeck_coefficient_microvolt_per_K": {"900 K": -593}, "undoped_seebeck_coefficient_with_scattering_by_density_of_states_microvolt_per_K": {"900 K": -948}, "undoped_seebeck_coefficient_by_axis_microvolt_per_K": {"a": {"900 K": -532}, "c": {"900 K": -872}}, "undoped_conductivity_over_relaxation_time_1e18_per_ohm_m_s": {"900 K": 0.00015}, "undoped_conductivity_over_relaxation_time_by_axis_1e18_per_ohm_m_s": {"a": {"900 K": 0.00018}, "c": {"900 K": 7.9e-05}}, "undoped_carriers_of_each_sign_per_cm3": {"900 K": 1600000000000000.0}, "fermi_level_above_the_conduction_band_bottom_eV": {"300 K": [-0.03, 0.04, 0.23, null], "600 K": [-0.13, 0.0, 0.21, null], "900 K": [-0.25, -0.07, 0.17, 0.48]}, "conductivity_mass_in_electron_masses": {"300 K": [0.3, 0.31, 0.4, null], "600 K": [0.34, 0.34, 0.42, null], "900 K": [0.39, 0.4, 0.48, 0.93]}, "seebeck_mass_in_electron_masses": {"300 K": [0.29, 0.3, 0.33, null], "600 K": [0.31, 0.31, 0.36, null], "900 K": [0.35, 0.36, 0.45, 1.6]}, "highest_power_factor_over_relaxation_time_1e10_W_per_m_K2_s": {"300 K": 3.7, "600 K": 22, "900 K": 47}, "doping_at_that_power_factor_per_cm3": {"300 K": 6e+20, "600 K": 8e+20, "900 K": 1e+21}, "seebeck_coefficient_at_that_power_factor_microvolt_per_K": {"300 K": -39, "600 K": -89, "900 K": -124}, "with_a_coefficient_of_at_least_100_microvolt_per_K": {"highest_power_factor_over_relaxation_time_1e10_W_per_m_K2_s": {"300 K": 2.2, "600 K": 6.0}, "doping_at_that_power_factor_per_cm3": {"300 K": 1e+19, "600 K": 5e+19}, "seebeck_coefficient_at_that_power_factor_microvolt_per_K": {"300 K": -132, "600 K": -131}}, "gap_of_these_bands_eV": 1.71}, "ground_state": {"method": "r²SCAN", "program": "dft", "energy_above_hull_meV_per_atom": 13, "magnetic_order": "none"}, "notes_on_the_results": {"notes": ["The bands have a gap of 1.71 eV, against a gap of 1.77 eV without spin–orbit coupling.", "Within 0.3 eV of their bottom, the conduction bands have minima at Γ (one valley).", "The sums count the calculated bands' states within 1.2 eV of the band edges, with BoltzTraP2's limit on the Fermi function's argument (fd._FD_XMAX) set to 60. For the second set, our script finds the mean squared velocity at each energy in bins of 0.005 meV, on up to eight randomly shifted k-meshes.", "BoltzTraP2 interpolated the bands from 307 k-points that symmetry leaves distinct, and misses further points near the edges by about 1 meV. The crystal's lattice planes lie up to 8.7 Å apart, so each k-point near a band edge was put on a line of 12 across the zone, at right angles to those planes. As a check, the sums were repeated with lines of half as many, and with a Fourier series that is smoother from one line to the next, each time with other random shifts. That changes the given tables of Seebeck coefficients and conductivities by 2% or less, with a coefficient's size taken as at least 86 μV/K and at most 500.", "The undoped values hang on the gap, and the coefficient above all on the assumption that electrons and holes have the same relaxation time. At 900 K they hold only for a perfect crystal, since a real one's defects can outnumber so few carriers. At 300 and 600 K so few carriers cross the gap that they aren't given.", "A null Seebeck coefficient at one doping is where the Fermi level would lie over 0.5 eV beyond the gap, which wasn't calculated.", "The highest power factor is sought among the dopings of 10¹⁷ to 10²¹ per cm³ that give the coefficient the carriers' own sign, and leave the Fermi level within 0.5 eV of the gap. At 300, 600 and 900 K it is still rising at one of those limits. At 300 and 600 K its coefficient is under 100 μV/K in size, so the carriers' own conduction of heat would leave a poor thermoelectric."]}, "run_times": {"this_property": ["r²SCAN+SOC single point with band energies, 3 runs (8 atoms, 72 k-points): from 10 s (bands at 40 k-points) to 11 s (bands at 46 k-points) on 16 vCPUs (AMD EPYC), summing to 32 s.", "r²SCAN+SOC single point with band energies (8 atoms, 72 k-points, bands at 197 k-points): 3.2 min on 4 vCPUs (Intel Xeon).", "BoltzTraP2, band interpolation and Boltzmann transport, 3 runs (8 atoms, 6 bands): from 10 s to 12 s (both of those: 307 irreducible k-points) on 4 vCPUs (AMD EPYC), summing to 33 s.", "BoltzTraP2, band interpolation and search for valleys (8 atoms, 6 bands, 116 irreducible k-points): 2 s on 4 vCPUs (Intel Xeon).", "Together these used 24 vCPU-minutes."]}}